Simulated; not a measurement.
{"material": "amorphous B₀.₇Sc₀.₃O₁.₅ on 4H-SiC", "family": "amorphous insulators on GaN and silicon carbide", "design": {"channel": "4H-SiC", "host": "B", "guest": "Sc", "share": 0.3, "nitrogen": 0}, "what": "one periodic stack of amorphous B₀.₇Sc₀.₃O₁.₅ and 4H-SiC(0001), with two interfaces", "formula": "Sc14B32C120H24O81Si120", "method": "Quenched from the melt with the learned potential PET-MAD, and partly relaxed in r²SCAN with the channel's inner planes held. The barriers use this stack's line-up, HSE06 edges for the channel, and dielectric-dependent PBE0 edges for the vibrating glass. The channel is two mirrored halves, whose backs are capped with hydrogen and face each other across a gap.", "check_against_measurements": {"summary": "Barriers for holes were compared with 18 photoemission values from three groups, mostly of simple oxides on GaN. A change of insulator within one group's values was 0.63 eV off, against 1.03 eV for predicting no change, but among the metal oxides alone it was hardly better than predicting no change. Barriers for electrons failed the same check (1.6 eV off, no better than no change), and oxynitrides, the interface's own dipole and the other properties are unchecked.", "properties": {"barrier for holes": {"bar": "missed, with an error in a change of 0.63 eV, where 0.5 was allowed and predicting no change gives 1.03", "least_change_taken_as_resolved": "0.65 eV"}}, "failed": {"barrier for electrons": "an error in a change of 1.63 eV, against a bar of 0.50 and 1.60 for predicting no change"}}, "known_limit": "Against 12 measured cases on GaN and SiC, ten of this method's conduction edges were within about 0.8 eV, as often high as low. MgO's was about 3 eV too low, and that of an oxide of Al and Ti 1.5 eV too high. So a change in the barrier for electrons between insulators was no better than predicting none.", "caveats": ["By our own rule, a cell is partly crystallised if its cations' strongest Bragg peak is over half a perfect crystal's. Glassy ones have 0.15 to 0.4 of it, and some lie between.", "The hybrid's gaps of these glasses can miss those of real films by about 2 eV either way. Silica's is 9.9 eV against a measured 8.9 (Afanas'ev and Stesmans, 2000), and MgO's barriers on GaN are 2.3 eV for holes and 0.1 for electrons, against a measured 1.2 and 2.8 (Supardan and colleagues, 2019)."], "quench_ps": 13.8, "partly_crystallised": false, "strongest_bragg_peak_of_the_cations": 0.157, "barriers_ev": {"electrons": 1.996, "holes": 3.1}, "r2scan_gap_at_one_k_point_ev": 2.929, "largest_force_left_ev_angstrom": 0.09, "structure_from_learned_potential": {"lattice_angstrom": [[9.228, 5.328, 0.0], [-9.228, 5.328, 0.0], [0.0, 0.0, 47.804]], "sites_fractional": [["Si", 0.999, 0.5009, 0.5733], ["Si", 0.1627, 0.8309, 0.5737], ["Si", 0.0041, 0.0058, 0.5737], ["Si", 0.1688, 0.3367, 0.5725], ["Si", 0.3358, 0.6693, 0.5723], ["Si", 0.3373, 0.1668, 0.573], ["Si", 0.5, 0.5035, 0.5745], ["Si", 0.6684, 0.8403, 0.5716], ["Si", 0.4961, 0.0049, 0.5719], ["Si", 0.6676, 0.3412, 0.5749], ["Si", 0.8318, 0.6708, 0.5741], ["Si", 0.83, 0.1655, 0.573], ["C", 0.1674, 0.6677, 0.56], ["C", 0.3283, 0.9978, 0.5593], ["C", 0.1703, 0.1695, 0.5606], ["C", 0.3345, 0.5027, 0.5599], ["C", 0.5007, 0.8384, 0.5597], ["C", 0.5001, 0.3366, 0.5604], ["C", 0.6658, 0.6711, 0.5604], ["C", 0.8369, 0.0035, 0.5598], ["C", 0.6665, 0.1715, 0.5605], ["C", 0.834, 0.5047, 0.5605], ["C", 0.9995, 0.8368, 0.5608], ["C", 0.998, 0.3321, 0.5607], ["Si", 0.1667, 0.667, 0.5206], ["Si", 0.332, 0.9992, 0.5203], ["Si", 0.1675, 0.167, 0.5208], ["Si", 0.3337, 0.5002, 0.5206], ["Si", 0.4998, 0.8341, 0.5202], ["Si", 0.5002, 0.3341, 0.521], ["Si", 0.6665, 0.667, 0.5208], ["Si", 0.8343, 0.0005, 0.5203], ["Si", 0.6668, 0.1682, 0.5208], ["Si", 0.8331, 0.5008, 0.521], ["Si", 0.9999, 0.8338, 0.521], ["Si", 0.9993, 0.333, 0.5208], ["C", 0.1667, 0.5, 0.5075], ["C", 0.3333, 0.8333, 0.5075], ["C", 0.1667, 1.0, 0.5075], ["C", 0.3333, 0.3333, 0.5075], ["C", 0.5, 0.6667, 0.5075], ["C", 0.5, 0.1667, 0.5075], ["C", 0.6667, 0.5, 0.5075], ["C", 0.8333, 0.8333, 0.5075], ["C", 0.6667, 1.0, 0.5075], ["C", 0.8333, 0.3333, 0.5075], ["C", 0.0, 0.6667, 0.5075], ["C", 0.0, 0.1667, 0.5075], ["Si", 0.1667, 0.5, 0.4679], ["Si", 0.3333, 0.8333, 0.4679], ["Si", 0.1667, 1.0, 0.4679], ["Si", 0.3333, 0.3333, 0.4679], ["Si", 0.5, 0.6667, 0.4679], ["Si", 0.5, 0.1667, 0.4679], ["Si", 0.6667, 0.5, 0.4679], ["Si", 0.8333, 0.8333, 0.4679], ["Si", 0.6667, 1.0, 0.4679], ["Si", 0.8333, 0.3333, 0.4679], ["Si", 0.0, 0.6667, 0.4679], ["Si", 0.0, 0.1667, 0.4679], ["C", 0.1667, 0.6667, 0.4547], ["C", 0.3333, 0.0, 0.4547], ["C", 0.1667, 0.1667, 0.4547], ["C", 0.3333, 0.5, 0.4547], ["C", 0.5, 0.8333, 0.4547], ["C", 0.5, 0.3333, 0.4547], ["C", 0.6667, 0.6667, 0.4547], ["C", 0.8333, 0.0, 0.4547], ["C", 0.6667, 0.1667, 0.4547], ["C", 0.8333, 0.5, 0.4547], ["C", 0.0, 0.8333, 0.4547], ["C", 0.0, 0.3333, 0.4547], ["Si", 0.1667, 0.6667, 0.4152], ["Si", 0.3333, 0.0, 0.4152], ["Si", 0.1667, 0.1667, 0.4152], ["Si", 0.3333, 0.5, 0.4152], ["Si", 0.5, 0.8333, 0.4152], ["Si", 0.5, 0.3333, 0.4152], ["Si", 0.6667, 0.6667, 0.4152], ["Si", 0.8333, 0.0, 0.4152], ["Si", 0.6667, 0.1667, 0.4152], ["Si", 0.8333, 0.5, 0.4152], ["Si", 0.0, 0.8333, 0.4152], ["Si", 0.0, 0.3333, 0.4152], ["C", 1.0, 0.5, 0.4022], ["C", 0.1667, 0.8333, 0.4022], ["C", 0.0, 0.0, 0.4022], ["C", 0.1667, 0.3333, 0.4022], ["C", 0.3333, 0.6667, 0.4022], ["C", 0.3333, 0.1667, 0.4022], ["C", 0.5, 0.5, 0.4022], ["C", 0.6667, 0.8333, 0.4022], ["C", 0.5, 1.0, 0.4022], ["C", 0.6667, 0.3333, 0.4022], ["C", 0.8333, 0.6667, 0.4022], ["C", 0.8333, 0.1667, 0.4022], ["Si", 1.0, 0.5, 0.3626], ["Si", 0.1667, 0.8333, 0.3626], ["Si", 0.0, 0.0, 0.3626], ["Si", 0.1667, 0.3333, 0.3626], ["Si", 0.3333, 0.6667, 0.3626], ["Si", 0.3333, 0.1667, 0.3626], ["Si", 0.5, 0.5, 0.3626], ["Si", 0.6667, 0.8333, 0.3626], ["Si", 0.5, 1.0, 0.3626], ["Si", 0.6667, 0.3333, 0.3626], ["Si", 0.8333, 0.6667, 0.3626], ["Si", 0.8333, 0.1667, 0.3626], ["C", 0.1667, 0.6667, 0.3494], ["C", 0.3333, 0.0, 0.3494], ["C", 0.1667, 0.1667, 0.3494], ["C", 0.3333, 0.5, 0.3494], ["C", 0.5, 0.8333, 0.3494], ["C", 0.5, 0.3333, 0.3494], ["C", 0.6667, 0.6667, 0.3494], ["C", 0.8333, 0.0, 0.3494], ["C", 0.6667, 0.1667, 0.3494], ["C", 0.8333, 0.5, 0.3494], ["C", 0.0, 0.8333, 0.3494], ["C", 0.0, 0.3333, 0.3494], ["H", 0.1667, 0.6667, 0.327], ["H", 0.3333, 0.0, 0.327], ["H", 0.1667, 0.1667, 0.327], ["H", 0.3333, 0.5, 0.327], ["H", 0.5, 0.8333, 0.327], ["H", 0.5, 0.3333, 0.327], ["H", 0.6667, 0.6667, 0.327], ["H", 0.8333, 0.0, 0.327], ["H", 0.6667, 0.1667, 0.327], ["H", 0.8333, 0.5, 0.327], ["H", 0.0, 0.8333, 0.327], ["H", 0.0, 0.3333, 0.327], ["Si", 0.9901, 0.4957, 0.9999], ["Si", 0.1668, 0.8297, 0.9975], ["Si", 0.9975, 0.0042, 0.9993], ["Si", 0.17, 0.3407, 0.9989], ["Si", 0.3286, 0.6628, 0.0004], ["Si", 0.3363, 0.1644, 0.0001], ["Si", 0.5062, 0.5036, 0.0001], ["Si", 0.6615, 0.833, 0.9999], ["Si", 0.4973, 0.0033, 0.0003], ["Si", 0.6715, 0.3363, 0.0011], ["Si", 0.8273, 0.6671, 0.0002], ["Si", 0.8331, 0.1614, 0.0008], ["C", 0.161, 0.6618, 0.0125], ["C", 0.3299, 0.9967, 0.0135], ["C", 0.1691, 0.1704, 0.0113], ["C", 0.3369, 0.5011, 0.013], ["C", 0.4943, 0.8337, 0.0125], ["C", 0.5018, 0.3337, 0.0128], ["C", 0.6654, 0.6697, 0.0142], ["C", 0.8308, 0.9969, 0.0141], ["C", 0.6676, 0.1664, 0.0132], ["C", 0.832, 0.5036, 0.0143], ["C", 0.0003, 0.8351, 0.0107], ["C", 0.999, 0.3323, 0.0126], ["Si", 0.1654, 0.6659, 0.0522], ["Si", 0.3324, 0.9988, 0.0527], ["Si", 0.1671, 0.1676, 0.0519], ["Si", 0.3341, 0.5001, 0.0526], ["Si", 0.4987, 0.8334, 0.0524], ["Si", 0.5004, 0.3336, 0.0525], ["Si", 0.6665, 0.6674, 0.053], ["Si", 0.8329, 0.9991, 0.053], ["Si", 0.6668, 0.1664, 0.0528], ["Si", 0.8333, 0.5009, 0.0531], ["Si", 0.0003, 0.8338, 0.0517], ["Si", 0.0001, 0.3333, 0.0524], ["C", 0.1667, 0.5, 0.0657], ["C", 0.3333, 0.8333, 0.0657], ["C", 0.1667, 1.0, 0.0657], ["C", 0.3333, 0.3333, 0.0657], ["C", 0.5, 0.6667, 0.0657], ["C", 0.5, 0.1667, 0.0657], ["C", 0.6667, 0.5, 0.0657], ["C", 0.8333, 0.8333, 0.0657], ["C", 0.6667, 1.0, 0.0657], ["C", 0.8333, 0.3333, 0.0657], ["C", 0.0, 0.6667, 0.0657], ["C", 0.0, 0.1667, 0.0657], ["Si", 0.1667, 0.5, 0.1053], ["Si", 0.3333, 0.8333, 0.1053], ["Si", 0.1667, 1.0, 0.1053], ["Si", 0.3333, 0.3333, 0.1053], ["Si", 0.5, 0.6667, 0.1053], ["Si", 0.5, 0.1667, 0.1053], ["Si", 0.6667, 0.5, 0.1053], ["Si", 0.8333, 0.8333, 0.1053], ["Si", 0.6667, 1.0, 0.1053], ["Si", 0.8333, 0.3333, 0.1053], ["Si", 0.0, 0.6667, 0.1053], ["Si", 0.0, 0.1667, 0.1053], ["C", 0.1667, 0.6667, 0.1185], ["C", 0.3333, 0.0, 0.1185], ["C", 0.1667, 0.1667, 0.1185], ["C", 0.3333, 0.5, 0.1185], ["C", 0.5, 0.8333, 0.1185], ["C", 0.5, 0.3333, 0.1185], ["C", 0.6667, 0.6667, 0.1185], ["C", 0.8333, 0.0, 0.1185], ["C", 0.6667, 0.1667, 0.1185], ["C", 0.8333, 0.5, 0.1185], ["C", 0.0, 0.8333, 0.1185], ["C", 0.0, 0.3333, 0.1185], ["Si", 0.1667, 0.6667, 0.158], ["Si", 0.3333, 0.0, 0.158], ["Si", 0.1667, 0.1667, 0.158], ["Si", 0.3333, 0.5, 0.158], ["Si", 0.5, 0.8333, 0.158], ["Si", 0.5, 0.3333, 0.158], ["Si", 0.6667, 0.6667, 0.158], ["Si", 0.8333, 0.0, 0.158], ["Si", 0.6667, 0.1667, 0.158], ["Si", 0.8333, 0.5, 0.158], ["Si", 0.0, 0.8333, 0.158], ["Si", 0.0, 0.3333, 0.158], ["C", 1.0, 0.5, 0.1711], ["C", 0.1667, 0.8333, 0.1711], ["C", 0.0, 0.0, 0.1711], ["C", 0.1667, 0.3333, 0.1711], ["C", 0.3333, 0.6667, 0.1711], ["C", 0.3333, 0.1667, 0.1711], ["C", 0.5, 0.5, 0.1711], ["C", 0.6667, 0.8333, 0.1711], ["C", 0.5, 1.0, 0.1711], ["C", 0.6667, 0.3333, 0.1711], ["C", 0.8333, 0.6667, 0.1711], ["C", 0.8333, 0.1667, 0.1711], ["Si", 1.0, 0.5, 0.2107], ["Si", 0.1667, 0.8333, 0.2107], ["Si", 0.0, 0.0, 0.2107], ["Si", 0.1667, 0.3333, 0.2107], ["Si", 0.3333, 0.6667, 0.2107], ["Si", 0.3333, 0.1667, 0.2107], ["Si", 0.5, 0.5, 0.2107], ["Si", 0.6667, 0.8333, 0.2107], ["Si", 0.5, 1.0, 0.2107], ["Si", 0.6667, 0.3333, 0.2107], ["Si", 0.8333, 0.6667, 0.2107], ["Si", 0.8333, 0.1667, 0.2107], ["C", 0.1667, 0.6667, 0.2239], ["C", 0.3333, 0.0, 0.2239], ["C", 0.1667, 0.1667, 0.2239], ["C", 0.3333, 0.5, 0.2239], ["C", 0.5, 0.8333, 0.2239], ["C", 0.5, 0.3333, 0.2239], ["C", 0.6667, 0.6667, 0.2239], ["C", 0.8333, 0.0, 0.2239], ["C", 0.6667, 0.1667, 0.2239], ["C", 0.8333, 0.5, 0.2239], ["C", 0.0, 0.8333, 0.2239], ["C", 0.0, 0.3333, 0.2239], ["H", 0.1667, 0.6667, 0.2463], ["H", 0.3333, 0.0, 0.2463], ["H", 0.1667, 0.1667, 0.2463], ["H", 0.3333, 0.5, 0.2463], ["H", 0.5, 0.8333, 0.2463], ["H", 0.5, 0.3333, 0.2463], ["H", 0.6667, 0.6667, 0.2463], ["H", 0.8333, 0.0, 0.2463], ["H", 0.6667, 0.1667, 0.2463], ["H", 0.8333, 0.5, 0.2463], ["H", 0.0, 0.8333, 0.2463], ["H", 0.0, 0.3333, 0.2463], ["O", 0.9024, 0.7066, 0.7111], ["O", 0.1587, 0.8399, 0.6674], ["O", 0.3582, 0.154, 0.9666], ["O", 0.1864, 0.4506, 0.6491], ["O", 0.098, 0.0766, 0.8222], ["O", 0.3863, 0.648, 0.8262], ["B", 0.824, 0.3936, 0.9516], ["Sc", 0.2287, 0.7318, 0.9315], ["O", 0.8412, 0.0201, 0.9266], ["B", 0.1674, 0.1812, 0.7132], ["B", 0.8245, 0.7725, 0.7111], ["O", 0.5558, 0.3954, 0.672], ["B", 0.4855, 0.9183, 0.8894], ["O", 0.031, 0.1652, 0.7177], ["O", 0.3469, 0.7948, 0.6545], ["O", 0.1448, 0.4437, 0.6991], ["B", 0.4407, 0.7325, 0.8467], ["O", 0.9111, 0.7269, 0.9091], ["O", 0.062, 0.1931, 0.6458], ["O", 0.9867, 0.0273, 0.9655], ["B", 0.8513, 0.2536, 0.7813], ["O", 0.3985, 0.9683, 0.8753], ["O", 0.3221, 0.842, 0.7646], ["B", 0.3308, 0.9698, 0.7561], ["O", 0.9481, 0.942, 0.6545], ["O", 0.0466, 0.5389, 0.6653], ["O", 0.664, 0.3464, 0.8671], ["O", 0.7648, 0.3259, 0.7834], ["O", 0.627, 0.0363, 0.8956], ["B", 0.2998, 0.8694, 0.6708], ["O", 0.18, 0.82, 0.9639], ["Sc", 0.224, 0.51, 0.8006], ["O", 0.6949, 0.3431, 0.9672], ["O", 0.3513, 0.1491, 0.607], ["O", 0.3861, 0.9644, 0.692], ["B", 0.3259, 0.3244, 0.756], ["O", 0.2042, 0.1065, 0.696], ["Sc", 0.5058, 0.7566, 0.6383], ["O", 0.4961, 0.8155, 0.8671], ["O", 0.826, 0.6788, 0.6081], ["O", 0.486, 0.0184, 0.606], ["B", 0.7597, 0.4157, 0.7664], ["O", 0.179, 0.5265, 0.9263], ["B", 0.7177, 0.0081, 0.6203], ["B", 0.9066, 0.5118, 0.6715], ["O", 0.7435, 0.4951, 0.7496], ["O", 0.5407, 0.785, 0.6861], ["O", 0.7779, 0.0612, 0.7068], ["B", 0.2312, 0.7156, 0.7503], ["O", 0.2688, 0.3837, 0.7729], ["Sc", 0.9835, 0.795, 0.6374], ["O", 0.1763, 0.3396, 0.6063], ["B", 0.122, 0.4684, 0.6737], ["O", 0.2194, 0.5892, 0.7612], ["B", 0.1771, 0.2242, 0.8305], ["B", 0.4748, 0.2145, 0.7458], ["O", 0.9599, 0.3102, 0.763], ["B", 0.6653, 0.6003, 0.9525], ["Sc", 0.5979, 0.9914, 0.6859], ["B", 0.7753, 0.7159, 0.9075], ["O", 0.6644, 0.6253, 0.9246], ["O", 0.2095, 0.9593, 0.8494], ["B", 0.4354, 0.0996, 0.6204], ["O", 0.4992, 0.0269, 0.9652], ["B", 0.2181, 0.5028, 0.9512], ["O", 0.6642, 0.3561, 0.6084], ["Sc", 0.4164, 0.1904, 0.6824], ["O", 0.163, 0.7138, 0.7265], ["B", 0.1983, 0.0723, 0.8411], ["Sc", 0.6946, 0.4745, 0.7053], ["Sc", 0.1221, 0.8615, 0.7121], ["Sc", 0.6331, 0.9545, 0.9355], ["B", 0.2598, 0.9281, 0.8734], ["O", 0.5337, 0.5191, 0.9659], ["O", 0.8813, 0.3523, 0.8459], ["O", 0.0117, 0.0119, 0.6084], ["Sc", 0.13, 0.3962, 0.7391], ["O", 0.6763, 0.6803, 0.705], ["O", 0.468, 0.0924, 0.7565], ["O", 0.825, 0.4123, 0.6904], ["O", 0.811, 0.3598, 0.9247], ["Sc", 0.65, 0.4985, 0.6344], ["O", 0.0097, 0.5021, 0.6068], ["B", 0.6112, 0.7102, 0.6825], ["O", 0.4579, 0.1177, 0.6478], ["O", 0.1466, 0.8129, 0.6083], ["Sc", 0.6426, 0.2311, 0.9012], ["O", 0.2721, 0.3039, 0.7281], ["O", 0.8901, 0.9166, 0.7167], ["O", 0.6475, 0.8344, 0.9664], ["O", 0.282, 0.2213, 0.8475], ["O", 0.1777, 0.3733, 0.9648], ["O", 0.8099, 0.1359, 0.6076], ["O", 0.3075, 0.6388, 0.9659], ["O", 0.6623, 0.9852, 0.6463], ["Sc", 0.9066, 0.1726, 0.8352], ["O", 0.4269, 0.8363, 0.915], ["B", 0.7822, 0.4087, 0.8527], ["O", 0.1296, 0.318, 0.8266], ["B", 0.8947, 0.0634, 0.9519], ["O", 0.8336, 0.1398, 0.9664], ["O", 0.3461, 0.6762, 0.6067], ["O", 0.7502, 0.7951, 0.8881], ["O", 0.1573, 0.8439, 0.8944], ["O", 0.7968, 0.6531, 0.9662], ["B", 0.0215, 0.8378, 0.8949], ["B", 0.8917, 0.0462, 0.7128], ["B", 0.1395, 0.325, 0.6333], ["O", 0.6164, 0.6668, 0.6561], ["O", 0.0694, 0.5421, 0.8151], ["O", 0.6677, 0.8716, 0.6064], ["O", 0.2178, 0.9786, 0.7456], ["O", 0.4732, 0.1478, 0.9254], ["O", 0.5088, 0.5175, 0.6082], ["O", 0.815, 0.1454, 0.7994], ["B", 0.0067, 0.0529, 0.6364], ["O", 0.9571, 0.4764, 0.9658], ["O", 0.8617, 0.5935, 0.6567], ["Sc", 0.1698, 0.6502, 0.6287], ["O", 0.0042, 0.9403, 0.8815], ["B", 0.4431, 0.1132, 0.9519], ["B", 0.9559, 0.4921, 0.8312], ["B", 0.8648, 0.92, 0.8767], ["O", 0.532, 0.2644, 0.7198], ["O", 0.428, 0.2896, 0.7627], ["O", 0.8489, 0.0116, 0.8601], ["O", 0.8619, 0.5417, 0.8389]]}, "structure_after_r2scan": {"lattice_angstrom": [[9.228, 5.328, 0.0], [-9.228, 5.328, 0.0], [0.0, 0.0, 47.804]], "sites_fractional": [["Si", 0.0013, 0.4987, 0.5739], ["Si", 0.1636, 0.8287, 0.5736], ["Si", 0.0033, 0.0026, 0.5734], ["Si", 0.1688, 0.3333, 0.5724], ["Si", 0.3355, 0.6664, 0.572], ["Si", 0.3361, 0.1641, 0.5725], ["Si", 0.5006, 0.5028, 0.5752], ["Si", 0.6677, 0.8357, 0.5711], ["Si", 0.4956, 0.002, 0.5718], ["Si", 0.6675, 0.3362, 0.5744], ["Si", 0.8327, 0.6667, 0.5739], ["Si", 0.8272, 0.1595, 0.5737], ["C", 0.1677, 0.6656, 0.5599], ["C", 0.3283, 0.9957, 0.559], ["C", 0.1693, 0.1668, 0.5603], ["C", 0.3347, 0.4999, 0.56], ["C", 0.5006, 0.8358, 0.5597], ["C", 0.5002, 0.3355, 0.5609], ["C", 0.6664, 0.6674, 0.5605], ["C", 0.836, 0.0, 0.5598], ["C", 0.6662, 0.1679, 0.5604], ["C", 0.835, 0.5011, 0.5607], ["C", 0.9996, 0.8339, 0.5609], ["C", 0.9971, 0.3284, 0.5614], ["Si", 0.1668, 0.6666, 0.5206], ["Si", 0.3318, 0.9987, 0.5202], ["Si", 0.1673, 0.1664, 0.5206], ["Si", 0.334, 0.4998, 0.5206], ["Si", 0.4997, 0.8338, 0.5202], ["Si", 0.5, 0.3343, 0.5211], ["Si", 0.6665, 0.6662, 0.5208], ["Si", 0.8342, 0.0001, 0.5203], ["Si", 0.6669, 0.1675, 0.5208], ["Si", 0.8336, 0.5002, 0.5211], ["Si", 0.9999, 0.8333, 0.521], ["Si", 0.9988, 0.3321, 0.5211], ["C", 0.1667, 0.5, 0.5075], ["C", 0.3333, 0.8333, 0.5075], ["C", 0.1667, 1.0, 0.5075], ["C", 0.3333, 0.3333, 0.5075], ["C", 0.5, 0.6667, 0.5075], ["C", 0.5, 0.1667, 0.5075], ["C", 0.6667, 0.5, 0.5075], ["C", 0.8333, 0.8333, 0.5075], ["C", 0.6667, 1.0, 0.5075], ["C", 0.8333, 0.3333, 0.5075], ["C", 0.0, 0.6667, 0.5075], ["C", 0.0, 0.1667, 0.5075], ["Si", 0.1667, 0.5, 0.4679], ["Si", 0.3333, 0.8333, 0.4679], ["Si", 0.1667, 1.0, 0.4679], ["Si", 0.3333, 0.3333, 0.4679], ["Si", 0.5, 0.6667, 0.4679], ["Si", 0.5, 0.1667, 0.4679], ["Si", 0.6667, 0.5, 0.4679], ["Si", 0.8333, 0.8333, 0.4679], ["Si", 0.6667, 1.0, 0.4679], ["Si", 0.8333, 0.3333, 0.4679], ["Si", 0.0, 0.6667, 0.4679], ["Si", 0.0, 0.1667, 0.4679], ["C", 0.1667, 0.6667, 0.4547], ["C", 0.3333, 0.0, 0.4547], ["C", 0.1667, 0.1667, 0.4547], ["C", 0.3333, 0.5, 0.4547], ["C", 0.5, 0.8333, 0.4547], ["C", 0.5, 0.3333, 0.4547], ["C", 0.6667, 0.6667, 0.4547], ["C", 0.8333, 0.0, 0.4547], ["C", 0.6667, 0.1667, 0.4547], ["C", 0.8333, 0.5, 0.4547], ["C", 0.0, 0.8333, 0.4547], ["C", 0.0, 0.3333, 0.4547], ["Si", 0.1667, 0.6667, 0.4152], ["Si", 0.3333, 0.0, 0.4152], ["Si", 0.1667, 0.1667, 0.4152], ["Si", 0.3333, 0.5, 0.4152], ["Si", 0.5, 0.8333, 0.4152], ["Si", 0.5, 0.3333, 0.4152], ["Si", 0.6667, 0.6667, 0.4152], ["Si", 0.8333, 0.0, 0.4152], ["Si", 0.6667, 0.1667, 0.4152], ["Si", 0.8333, 0.5, 0.4152], ["Si", 0.0, 0.8333, 0.4152], ["Si", 0.0, 0.3333, 0.4152], ["C", 1.0, 0.5, 0.4022], ["C", 0.1667, 0.8333, 0.4022], ["C", 0.0, 0.0, 0.4022], ["C", 0.1667, 0.3333, 0.4022], ["C", 0.3333, 0.6667, 0.4022], ["C", 0.3333, 0.1667, 0.4022], ["C", 0.5, 0.5, 0.4022], ["C", 0.6667, 0.8333, 0.4022], ["C", 0.5, 1.0, 0.4022], ["C", 0.6667, 0.3333, 0.4022], ["C", 0.8333, 0.6667, 0.4022], ["C", 0.8333, 0.1667, 0.4022], ["Si", 1.0, 0.5, 0.3626], ["Si", 0.1667, 0.8333, 0.3626], ["Si", 0.0, 0.0, 0.3626], ["Si", 0.1667, 0.3333, 0.3626], ["Si", 0.3333, 0.6667, 0.3626], ["Si", 0.3333, 0.1667, 0.3626], ["Si", 0.5, 0.5, 0.3626], ["Si", 0.6667, 0.8333, 0.3626], ["Si", 0.5, 1.0, 0.3626], ["Si", 0.6667, 0.3333, 0.3626], ["Si", 0.8333, 0.6667, 0.3626], ["Si", 0.8333, 0.1667, 0.3626], ["C", 0.1667, 0.6667, 0.3494], ["C", 0.3333, 0.0, 0.3494], ["C", 0.1667, 0.1667, 0.3494], ["C", 0.3333, 0.5, 0.3494], ["C", 0.5, 0.8333, 0.3494], ["C", 0.5, 0.3333, 0.3494], ["C", 0.6667, 0.6667, 0.3494], ["C", 0.8333, 0.0, 0.3494], ["C", 0.6667, 0.1667, 0.3494], ["C", 0.8333, 0.5, 0.3494], ["C", 0.0, 0.8333, 0.3494], ["C", 0.0, 0.3333, 0.3494], ["H", 0.1667, 0.6667, 0.327], ["H", 0.3333, 0.0, 0.327], ["H", 0.1667, 0.1667, 0.327], ["H", 0.3333, 0.5, 0.327], ["H", 0.5, 0.8333, 0.327], ["H", 0.5, 0.3333, 0.327], ["H", 0.6667, 0.6667, 0.327], ["H", 0.8333, 0.0, 0.327], ["H", 0.6667, 0.1667, 0.327], ["H", 0.8333, 0.5, 0.327], ["H", 0.0, 0.8333, 0.327], ["H", 0.0, 0.3333, 0.327], ["Si", 0.991, 0.4957, 0.0001], ["Si", 0.1674, 0.8296, 0.9978], ["Si", 0.9982, 0.0037, 0.9994], ["Si", 0.1702, 0.3396, 0.9991], ["Si", 0.3291, 0.6622, 0.0007], ["Si", 0.3373, 0.1645, 0.9999], ["Si", 0.5063, 0.5026, 0.0003], ["Si", 0.6622, 0.8321, 0.0], ["Si", 0.4978, 0.0032, 0.0005], ["Si", 0.672, 0.3358, 0.0012], ["Si", 0.8278, 0.6664, 0.0006], ["Si", 0.8333, 0.161, 0.001], ["C", 0.1618, 0.6618, 0.0126], ["C", 0.3304, 0.9969, 0.0135], ["C", 0.1699, 0.1699, 0.0112], ["C", 0.3373, 0.5005, 0.0131], ["C", 0.495, 0.8335, 0.0124], ["C", 0.5021, 0.3332, 0.0128], ["C", 0.6656, 0.6691, 0.0143], ["C", 0.8313, 0.9965, 0.0142], ["C", 0.668, 0.1659, 0.0133], ["C", 0.8326, 0.5031, 0.0144], ["C", 0.0005, 0.8347, 0.0107], ["C", 0.9994, 0.332, 0.0126], ["Si", 0.1653, 0.6657, 0.0523], ["Si", 0.3324, 0.9988, 0.0526], ["Si", 0.1674, 0.1675, 0.0519], ["Si", 0.3343, 0.4999, 0.0526], ["Si", 0.4987, 0.8334, 0.0524], ["Si", 0.5005, 0.3334, 0.0525], ["Si", 0.6665, 0.6673, 0.053], ["Si", 0.8328, 0.9988, 0.053], ["Si", 0.6669, 0.1663, 0.0528], ["Si", 0.8333, 0.5008, 0.0532], ["Si", 0.0002, 0.8336, 0.0517], ["Si", 0.0, 0.3331, 0.0524], ["C", 0.1667, 0.5, 0.0657], ["C", 0.3333, 0.8333, 0.0657], ["C", 0.1667, 1.0, 0.0657], ["C", 0.3333, 0.3333, 0.0657], ["C", 0.5, 0.6667, 0.0657], ["C", 0.5, 0.1667, 0.0657], ["C", 0.6667, 0.5, 0.0657], ["C", 0.8333, 0.8333, 0.0657], ["C", 0.6667, 1.0, 0.0657], ["C", 0.8333, 0.3333, 0.0657], ["C", 0.0, 0.6667, 0.0657], ["C", 0.0, 0.1667, 0.0657], ["Si", 0.1667, 0.5, 0.1053], ["Si", 0.3333, 0.8333, 0.1053], ["Si", 0.1667, 1.0, 0.1053], ["Si", 0.3333, 0.3333, 0.1053], ["Si", 0.5, 0.6667, 0.1053], ["Si", 0.5, 0.1667, 0.1053], ["Si", 0.6667, 0.5, 0.1053], ["Si", 0.8333, 0.8333, 0.1053], ["Si", 0.6667, 1.0, 0.1053], ["Si", 0.8333, 0.3333, 0.1053], ["Si", 0.0, 0.6667, 0.1053], ["Si", 0.0, 0.1667, 0.1053], ["C", 0.1667, 0.6667, 0.1185], ["C", 0.3333, 0.0, 0.1185], ["C", 0.1667, 0.1667, 0.1185], ["C", 0.3333, 0.5, 0.1185], ["C", 0.5, 0.8333, 0.1185], ["C", 0.5, 0.3333, 0.1185], ["C", 0.6667, 0.6667, 0.1185], ["C", 0.8333, 0.0, 0.1185], ["C", 0.6667, 0.1667, 0.1185], ["C", 0.8333, 0.5, 0.1185], ["C", 0.0, 0.8333, 0.1185], ["C", 0.0, 0.3333, 0.1185], ["Si", 0.1667, 0.6667, 0.158], ["Si", 0.3333, 0.0, 0.158], ["Si", 0.1667, 0.1667, 0.158], ["Si", 0.3333, 0.5, 0.158], ["Si", 0.5, 0.8333, 0.158], ["Si", 0.5, 0.3333, 0.158], ["Si", 0.6667, 0.6667, 0.158], ["Si", 0.8333, 0.0, 0.158], ["Si", 0.6667, 0.1667, 0.158], ["Si", 0.8333, 0.5, 0.158], ["Si", 0.0, 0.8333, 0.158], ["Si", 0.0, 0.3333, 0.158], ["C", 1.0, 0.5, 0.1711], ["C", 0.1667, 0.8333, 0.1711], ["C", 0.0, 0.0, 0.1711], ["C", 0.1667, 0.3333, 0.1711], ["C", 0.3333, 0.6667, 0.1711], ["C", 0.3333, 0.1667, 0.1711], ["C", 0.5, 0.5, 0.1711], ["C", 0.6667, 0.8333, 0.1711], ["C", 0.5, 1.0, 0.1711], ["C", 0.6667, 0.3333, 0.1711], ["C", 0.8333, 0.6667, 0.1711], ["C", 0.8333, 0.1667, 0.1711], ["Si", 1.0, 0.5, 0.2107], ["Si", 0.1667, 0.8333, 0.2107], ["Si", 0.0, 0.0, 0.2107], ["Si", 0.1667, 0.3333, 0.2107], ["Si", 0.3333, 0.6667, 0.2107], ["Si", 0.3333, 0.1667, 0.2107], ["Si", 0.5, 0.5, 0.2107], ["Si", 0.6667, 0.8333, 0.2107], ["Si", 0.5, 1.0, 0.2107], ["Si", 0.6667, 0.3333, 0.2107], ["Si", 0.8333, 0.6667, 0.2107], ["Si", 0.8333, 0.1667, 0.2107], ["C", 0.1667, 0.6667, 0.2239], ["C", 0.3333, 0.0, 0.2239], ["C", 0.1667, 0.1667, 0.2239], ["C", 0.3333, 0.5, 0.2239], ["C", 0.5, 0.8333, 0.2239], ["C", 0.5, 0.3333, 0.2239], ["C", 0.6667, 0.6667, 0.2239], ["C", 0.8333, 0.0, 0.2239], ["C", 0.6667, 0.1667, 0.2239], ["C", 0.8333, 0.5, 0.2239], ["C", 0.0, 0.8333, 0.2239], ["C", 0.0, 0.3333, 0.2239], ["H", 0.1667, 0.6667, 0.2463], ["H", 0.3333, 0.0, 0.2463], ["H", 0.1667, 0.1667, 0.2463], ["H", 0.3333, 0.5, 0.2463], ["H", 0.5, 0.8333, 0.2463], ["H", 0.5, 0.3333, 0.2463], ["H", 0.6667, 0.6667, 0.2463], ["H", 0.8333, 0.0, 0.2463], ["H", 0.6667, 0.1667, 0.2463], ["H", 0.8333, 0.5, 0.2463], ["H", 0.0, 0.8333, 0.2463], ["H", 0.0, 0.3333, 0.2463], ["O", 0.9126, 0.6665, 0.7125], ["O", 0.1675, 0.8113, 0.6665], ["O", 0.3621, 0.1556, 0.9663], ["O", 0.2173, 0.4448, 0.65], ["O", 0.1113, 0.09, 0.8285], ["O", 0.4373, 0.6643, 0.825], ["B", 0.8261, 0.3925, 0.952], ["Sc", 0.2334, 0.7299, 0.9329], ["O", 0.8437, 0.0223, 0.9266], ["B", 0.1644, 0.1511, 0.7133], ["B", 0.8396, 0.7374, 0.7112], ["O", 0.5698, 0.3784, 0.673], ["B", 0.491, 0.9135, 0.8904], ["O", 0.0254, 0.1306, 0.7153], ["O", 0.3696, 0.7848, 0.6548], ["O", 0.1604, 0.4227, 0.6994], ["B", 0.4735, 0.7382, 0.8473], ["O", 0.919, 0.7242, 0.9114], ["O", 0.0793, 0.1879, 0.646], ["O", 0.9877, 0.0274, 0.9657], ["B", 0.874, 0.2429, 0.7822], ["O", 0.3992, 0.9523, 0.8746], ["O", 0.3434, 0.8209, 0.764], ["B", 0.3462, 0.9472, 0.7565], ["O", 0.9714, 0.9377, 0.6546], ["O", 0.0613, 0.5166, 0.6653], ["O", 0.7024, 0.3433, 0.8648], ["O", 0.7888, 0.3133, 0.7889], ["O", 0.6294, 0.0361, 0.8964], ["B", 0.3121, 0.8527, 0.6702], ["O", 0.1822, 0.8201, 0.9643], ["Sc", 0.2698, 0.5144, 0.8012], ["O", 0.6969, 0.3417, 0.9673], ["O", 0.3474, 0.1457, 0.6065], ["O", 0.3923, 0.9434, 0.6924], ["B", 0.3209, 0.2936, 0.7576], ["O", 0.2127, 0.0826, 0.6971], ["Sc", 0.5087, 0.706, 0.6357], ["O", 0.509, 0.8084, 0.8695], ["O", 0.8291, 0.668, 0.6082], ["O", 0.4819, 0.0134, 0.6058], ["B", 0.7727, 0.391, 0.7702], ["O", 0.1837, 0.5251, 0.9262], ["B", 0.7138, 0.9896, 0.6208], ["B", 0.9199, 0.4887, 0.6708], ["O", 0.7479, 0.459, 0.7522], ["O", 0.5261, 0.7186, 0.6839], ["O", 0.7677, 0.9922, 0.7057], ["B", 0.2514, 0.6946, 0.7497], ["O", 0.2674, 0.3555, 0.7747], ["Sc", 0.9859, 0.7796, 0.637], ["O", 0.1827, 0.3361, 0.6061], ["B", 0.1432, 0.4539, 0.674], ["O", 0.2405, 0.5689, 0.7606], ["B", 0.2259, 0.2378, 0.8328], ["B", 0.4789, 0.1929, 0.7472], ["O", 0.9474, 0.2867, 0.7582], ["B", 0.666, 0.5969, 0.9529], ["Sc", 0.5843, 0.9283, 0.6854], ["B", 0.7838, 0.7143, 0.909], ["O", 0.6682, 0.6199, 0.9247], ["O", 0.2018, 0.9438, 0.8517], ["B", 0.4231, 0.087, 0.6198], ["O", 0.5007, 0.0269, 0.9652], ["B", 0.2202, 0.5002, 0.9513], ["O", 0.6631, 0.3445, 0.6081], ["Sc", 0.4236, 0.1721, 0.6834], ["O", 0.181, 0.6914, 0.7262], ["B", 0.2166, 0.0672, 0.8424], ["Sc", 0.708, 0.4457, 0.7068], ["Sc", 0.1344, 0.8368, 0.7122], ["Sc", 0.6362, 0.9587, 0.937], ["B", 0.2615, 0.9154, 0.8749], ["O", 0.5341, 0.5169, 0.9661], ["O", 0.9284, 0.3544, 0.8463], ["O", 0.0087, 0.0072, 0.608], ["Sc", 0.1326, 0.3753, 0.7392], ["O", 0.6915, 0.6539, 0.7049], ["O", 0.4788, 0.074, 0.7582], ["O", 0.8358, 0.3875, 0.6893], ["O", 0.8139, 0.3569, 0.925], ["Sc", 0.6638, 0.4845, 0.6349], ["O", 0.0201, 0.5051, 0.6074], ["B", 0.6278, 0.6788, 0.6815], ["O", 0.4314, 0.0932, 0.6476], ["O", 0.1503, 0.8099, 0.6084], ["Sc", 0.6503, 0.2326, 0.9007], ["O", 0.2603, 0.2689, 0.7303], ["O", 0.915, 0.8832, 0.7158], ["O", 0.6492, 0.8331, 0.9665], ["O", 0.331, 0.2115, 0.844], ["O", 0.1789, 0.3713, 0.9649], ["O", 0.7995, 0.1199, 0.6081], ["O", 0.3081, 0.6367, 0.9661], ["O", 0.6666, 0.9618, 0.6474], ["Sc", 0.958, 0.1748, 0.8376], ["O", 0.4322, 0.8348, 0.9162], ["B", 0.8247, 0.4068, 0.8518], ["O", 0.1946, 0.343, 0.8309], ["B", 0.8969, 0.0642, 0.9521], ["O", 0.8325, 0.1379, 0.9665], ["O", 0.347, 0.67, 0.6064], ["O", 0.7658, 0.7995, 0.8899], ["O", 0.1652, 0.84, 0.8971], ["O", 0.7971, 0.6512, 0.9666], ["B", 0.0326, 0.8407, 0.899], ["B", 0.8945, 0.0018, 0.7112], ["B", 0.1579, 0.3197, 0.6335], ["O", 0.6632, 0.6648, 0.6549], ["O", 0.1113, 0.5402, 0.8144], ["O", 0.6649, 0.8552, 0.6062], ["O", 0.2299, 0.9506, 0.746], ["O", 0.4786, 0.1482, 0.9249], ["O", 0.5139, 0.5248, 0.6097], ["O", 0.872, 0.1507, 0.8011], ["B", 0.0197, 0.0472, 0.6362], ["O", 0.9591, 0.4768, 0.9659], ["O", 0.8778, 0.5719, 0.6556], ["Sc", 0.1793, 0.6508, 0.6299], ["O", 0.022, 0.9526, 0.8883], ["B", 0.4461, 0.1142, 0.9515], ["B", 0.9985, 0.4904, 0.8308], ["B", 0.8832, 0.932, 0.882], ["O", 0.535, 0.244, 0.7213], ["O", 0.4255, 0.2622, 0.7639], ["O", 0.8713, 0.0255, 0.865], ["O", 0.9044, 0.54, 0.8379]]}, "definitions": "The barrier for holes is the channel's valence edge less the insulator's, and that for electrons is the insulator's conduction edge less the channel's. By our own rule, the glass's valence edge passes over one filled level for every 20 anions, which in oxides usually puts it 0.2 to 0.7 eV under the highest, and with nitrogen can put it further. Its conduction edge passes over up to as many empty levels that are spread over fewer than ten atoms.", "run_times": ["r²SCAN and HSE06 on the channel's crystal (8 atoms): 8 s on 16 vCPUs (Intel Xeon).", "melt, quench and vibrations of the glass with PET-MAD, 6 runs (125 atoms): 2,438 to 2,941 s each on 4 vCPUs (AMD EPYC).", "r²SCAN relaxation of the glass in the DFT code, 6 runs (125 atoms): 363 to 1,267 s each on 16 vCPUs (AMD EPYC, Intel Xeon).", "levels of the glass in the DFT code, once with HSE06 and twice with dielectric-dependent PBE0, 6 runs (125 atoms): 294 to 540 s each on 16 vCPUs (AMD EPYC).", "melt and quench of the insulator on the channel with PET-MAD, 10 runs (295 atoms): 1,328 to 2,166 s each on 16 vCPUs (AMD EPYC).", "r²SCAN relaxation of the stack in the DFT code, 10 runs (391 atoms): 199 to 843 s each on 16 vCPUs (Intel Xeon)."]}